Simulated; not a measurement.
{"molecule": "HfCpBr", "what": "How bromo(cyclopentadienyl)hafnium ionises, takes up an electron and breaks into ions, in the gas", "formula": "C5H5BrHf", "ligands": {"Cp": "cyclopentadienyl"}, "about": "Each species is calculated as one molecule in vacuum, in its lowest form found. Molecules are chosen to fill series, and some have never been made.", "series": ["The ions of MCpBr, in the gas", "The ions of HfBrX, in the gas", "The ions of HfCpX, in the gas", "The ions of HfCpₙBr, in the gas", "The ions of HfCp₂₋ₙBrₙ, in the gas", "The ions of HfCpBrₙ, in the gas", "Ions by the loss of Cp from MCpBr, in the gas", "Ions by the loss of X from HfBrX, in the gas", "Ions by the loss of Cp from HfCpX, in the gas", "Ions by the loss of Cp from HfCpBrₙ, in the gas", "Ions by the loss of Br from MCpBr, in the gas", "Ions by the loss of Br from HfBrX, in the gas", "Ions by the loss of X from HfCpX, in the gas", "Ions by the loss of Br from HfCpₙBr, in the gas", "Ions by the loss of Br from HfCpBrₙ, in the gas"], "method": {"program": "PySCF 2.15.1, with density fitting. Our own code converges most of its orbitals, by direct minimisation, moves the atoms, and does some of its sums in a faster order.", "structures": "Relaxed in ωB97X-D3(BJ) and def2-TZVP (def2-SVP on C and H past 12 atoms), with core potentials beyond Kr, and with diffuse s and p functions for an anion. Differences of its forces gave the harmonic vibrations. Hirshfeld's charges and spins rest on spherical, spin-restricted Hartree–Fock atoms in their ground configurations, with fractional fillings.", "search": "A neutral's shapes, conformers and spins were searched with the learned potential OrbMol-v2, and then with DFT. Each ion was relaxed in its likely spins, first in def2-SVP, from the neutral's structure, from forms that the potential proposed and, with up to 8 atoms, from stretched and bent ones. It's the lowest form that any start reached, even if its bonds changed. Other isomers weren't searched for, and may lie lower.", "energies": "Differences of single points on those structures, with all electrons and scalar relativity (X2C), in x2c-TZVPPall with diffuse s, p and d functions (on H, x2c-TZVPall with a diffuse s). Each electronic state is the lowest found in ωB97X-D3(BJ), and the other methods start from it. Open shells are unrestricted, and so is a singlet where that was found to lower it. The main method is ωB97M-V, whose VV10 term is added after convergence, and B2GP-PLYP is a double hybrid. Each species has the spin that is lowest in ωB97M-V, unless all three other functionals put another lower. PBE0, and r²SCAN more so, tend to spread a hole or an extra electron too widely, which makes such ions too stable. An anion counts only if it holds its electron, in ωB97M-V and at its own structure, since the energy of one that doesn't depends on the basis.", "CCSD(T)": "On BHandHLYP's determinant of the same state, in x2c-QZVPPall with diffuse s to f functions (on H, x2c-TZVPPall with diffuse s and p). The empty orbitals are cut to the natural ones with fillings over about 10⁻⁴, and MP2 adds the rest. The valence is correlated, with the outer core of groups 1 to 12 and the filled d shell of groups 13 and 14. It isn't extrapolated to a complete basis.", "shared_terms": "Every method's value includes the same spin–orbit shift, from two-component X2C with Boettger's screening, in a split-valence basis, with 30% exact and 70% non-collinear Slater exchange, whose spin part is scaled where a transition metal's spin would otherwise change. In tests that scaling itself lowered a state by up to 0.14 eV (2% of an ionisation energy), and which states had it isn't recorded. The shift can also miss much of a degenerate level's lowering, which matters most in small radicals of heavy metals. Adiabatic values and thresholds are for 0 K, with the same unscaled zero-point energies. Vertical ones have none. An affinity is positive where the anion lies below the neutral.", "neutrals_whose_search_was_refined_in_PBE0-D3(BJ)_in_dft": ["HfBr", "Cp"]}, "checks_against_measurements": ["On 24 measured vertical ionisation energies of transition metals' compounds (d⁰ and d¹⁰ halides and oxides, metallocenes and two carbonyls), ωB97M-V is off by a mean of 0.22 eV (2.3%), which passes the limit of 5% that was set beforehand, as do its trends. It had no case like this one, so this counts as unchecked.", "On 23 measured adiabatic ionisation energies of transition metals' compounds (small oxides, carbonyls, Cp compounds and three monofluorides), ωB97M-V is off by a mean of 0.22 eV (2.9%), which passes the limit of 5% that was set beforehand, as do its trends. It had no case like this one, so this counts as unchecked.", "On 36 measured adiabatic electron affinities of transition metals' compounds (mostly oxides and carbonyls, with only two halides), ωB97M-V is off by a mean of 0.20 eV (9.8%), which passes the limit of 12% that was set beforehand, as do its trends. It had no case like this one, so this counts as unchecked.", "On 14 measured vertical detachment energies (two thirds of them of metal halides' closed-shell anions), ωB97M-V is off by a mean of 0.13 eV (2.7%), but that is too few to judge. It gave no value for 1 more. Its mean signed error is -2.0%, and its largest is 0.22 eV. Its differences between related molecules are 17% off, and 5 of the 5 that are clearly not zero have the right sign. The other methods' mean errors are PBE0-D3(BJ) 11.1% on 14, r²SCAN-D4 15.0% on 14, B2GP-PLYP-D3(BJ) 5.4% on 14, CCSD(T) 1.2% on 14.", "On 16 measured thresholds of dissociative ionisation (of halomethanes, three hydrides and three carbonyls), ωB97M-V is off by a mean of 0.25 eV (2.1%), which passes the limit of 3% that was set beforehand, as do its trends. It had no case like this one, so this counts as unchecked.", "Vertical affinities and the other thresholds have no check of their own."], "check_of_the_search": "120 of these molecules, of up to 25 atoms, were drawn at random and calculated again from other starts, with twice the search. Of 63 main-group ones, 59 kept their ionisation energies and adiabatic affinity within 0.05 eV (about 0.5% of an ionisation energy), and in 1 a value changed by over 0.2 eV or only one search found the ion. Of 57 with a transition metal, 54 kept their ionisation energies and adiabatic affinity within 0.05 eV (about 0.5% of an ionisation energy), and in none a value changed by over 0.2 eV or only one search found the ion.", "check_in_a_second_code": "Psi4 1.11 repeated ωB97M-V's single points for 56 small molecules drawn at random, from its own first guess and with no search for the electronic state. Of 99 adiabatic ionisation energies and affinities, 88 agree within 0.02 eV (about 0.2% of an ionisation energy, or 1% of an affinity), and 9 differ by over 0.1 eV. In 8 of those Psi4's total energies are the higher, as they would be if it stopped in a higher state. The median difference is 0.3 meV. ", "doubts": ["Some of these results are doubtful; see the notes after them."], "ionisation": {"vertical_ionisation_energy": {"eV": {"ωB97M-V": 6.75, "PBE0-D3(BJ)": 6.68, "r²SCAN-D4": 6.79, "B2GP-PLYP-D3(BJ)": 6.59, "CCSD(T)": 6.69}, "agreement": "They agree on its sign, and span 0.20 eV (3% of ωB97M-V's).", "of_which_eV": {"spin–orbit": 0.09}}, "adiabatic_ionisation_energy": {"eV": {"ωB97M-V": 6.53, "PBE0-D3(BJ)": 6.39, "r²SCAN-D4": 6.4, "B2GP-PLYP-D3(BJ)": 6.41, "CCSD(T)": 6.52}, "agreement": "They agree on its sign, and span 0.14 eV (2% of ωB97M-V's).", "of_which_eV": {"zero-point": 0.03, "spin–orbit": 0.05}}, "the_ion's_relaxation_from_the_neutral's_structure_in_ωB97M-V_eV": -0.2, "the_orbital_that_is_emptied_in_ωB97M-V": {"percent_on": {"Hf 5d": 52, "Hf 6s": 42, "beyond the free atoms' filled and partly filled shells": 4}, "rms_radius_Å": 1.8, "note": "One of the two states is a broken-symmetry singlet, which can make this orbital too local.", "without_that_electron_it_is_a": "doublet"}}, "attachment": {"vertical_electron_affinity": {"eV": {"ωB97M-V": 0.62, "PBE0-D3(BJ)": 0.62, "r²SCAN-D4": 0.7, "B2GP-PLYP-D3(BJ)": 0.72, "CCSD(T)": 0.79}, "agreement": "They agree on its sign, and span 0.17 eV (27% of ωB97M-V's).", "of_which_eV": {"spin–orbit": 0.02}}, "adiabatic_electron_affinity": {"eV": {"ωB97M-V": 0.66, "PBE0-D3(BJ)": 0.67, "r²SCAN-D4": 0.72, "B2GP-PLYP-D3(BJ)": 0.76, "CCSD(T)": 0.84}, "agreement": "They agree on its sign, and span 0.18 eV (27% of ωB97M-V's).", "of_which_eV": {"zero-point": 0.04, "spin–orbit": -0.02}}, "anion's_vertical_detachment_energy": {"eV": {"ωB97M-V": 0.69, "PBE0-D3(BJ)": 0.69, "r²SCAN-D4": 0.74, "B2GP-PLYP-D3(BJ)": 0.78, "CCSD(T)": 0.86}, "agreement": "They agree on its sign, and span 0.17 eV (25% of ωB97M-V's).", "of_which_eV": {"spin–orbit": -0.01}}, "the_ion's_relaxation_from_the_neutral's_structure_in_ωB97M-V_eV": -0.03, "the_extra_electron's_orbital_in_the_relaxed_anion_in_ωB97M-V": {"percent_on": {"Hf 5d": 75, "C 2p": 12, "Hf 6s": 9, "beyond the free atoms' filled and partly filled shells": 5}, "rms_radius_Å": 1.8, "note": "One of the two states is a broken-symmetry singlet, which can make this orbital too local.", "without_that_electron_it_is_a": "singlet"}}, "breaking": {"a_threshold_is": "The least energy that an electron has to bring, for two parts at rest in their lowest forms. An ion can appear later than that, since no barrier or rate of breaking is calculated, and attachment happens only at the molecule's resonances, which aren't calculated either. A negative threshold means that the step gives out energy. To break a bond into neutrals or an ion pair, an electron usually has to excite the molecule first, which can take several eV more than the energy given. Only the breaks that are listed were calculated, and another, such as one within a ligand or the loss of H2 or HX, may need less.", "breaks": [{"parts": [{"species": "HfBr", "name": "hafnium monobromide", "spins": {"HfBr": "doublet", "HfBr⁺": "singlet", "HfBr⁻": "triplet"}, "in_ωB97M-V_eV": {"adiabatic ionisation energy": 6.93, "adiabatic electron affinity": 0.55}}, {"species": "Cp", "name": "cyclopentadienyl radical", "spins": {"Cp": "doublet", "Cp⁺": "triplet", "Cp⁻": "singlet"}, "in_ωB97M-V_eV": {"adiabatic ionisation energy": 8.32, "adiabatic electron affinity": 1.78}}], "thresholds": [{"bond dissociation energy at 0 K": "HfCpBr → HfBr + Cp", "eV": {"ωB97M-V": 4.68, "PBE0-D3(BJ)": 4.75, "r²SCAN-D4": 4.76, "B2GP-PLYP-D3(BJ)": 4.8, "CCSD(T)": 4.64}, "agreement": "They agree on its sign, and span 0.16 eV (3% of ωB97M-V's).", "of_which_eV": {"zero-point": -0.15, "spin–orbit": -0.1}}, {"dissociative ionisation": "e⁻ + HfCpBr → HfBr⁺ + Cp + 2 e⁻", "eV": {"ωB97M-V": 11.61, "PBE0-D3(BJ)": 11.59, "r²SCAN-D4": 11.52, "B2GP-PLYP-D3(BJ)": 11.68, "CCSD(T)": 11.65}, "agreement": "They agree on its sign, and span 0.16 eV (1% of ωB97M-V's).", "of_which_eV": {"zero-point": -0.15, "spin–orbit": 0.02}, "dissociation_energy_of_HfCpBr⁺_into_these_in_ωB97M-V_eV": 5.08}, {"dissociative ionisation": "e⁻ + HfCpBr → HfBr + Cp⁺ + 2 e⁻", "eV": {"ωB97M-V": 13.0, "PBE0-D3(BJ)": 12.99, "r²SCAN-D4": 12.96, "B2GP-PLYP-D3(BJ)": 12.98, "CCSD(T)": 13.03}, "agreement": "They agree on its sign, and span 0.07 eV (1% of ωB97M-V's).", "of_which_eV": {"zero-point": -0.07, "spin–orbit": -0.1}, "dissociation_energy_of_HfCpBr⁺_into_these_in_ωB97M-V_eV": 6.47}, {"dissociative attachment": "e⁻ + HfCpBr → HfBr⁻ + Cp", "eV": {"ωB97M-V": 4.13, "PBE0-D3(BJ)": 4.04, "r²SCAN-D4": 3.98, "B2GP-PLYP-D3(BJ)": 4.22, "CCSD(T)": 4.05}, "agreement": "They agree on its sign, and span 0.24 eV (6% of ωB97M-V's).", "of_which_eV": {"zero-point": -0.15, "spin–orbit": -0.03}, "dissociation_energy_of_HfCpBr⁻_into_these_in_ωB97M-V_eV": 4.79}, {"dissociative attachment": "e⁻ + HfCpBr → HfBr + Cp⁻", "eV": {"ωB97M-V": 2.9, "PBE0-D3(BJ)": 3.02, "r²SCAN-D4": 3.08, "B2GP-PLYP-D3(BJ)": 2.96, "CCSD(T)": 2.83}, "agreement": "They agree on its sign, and span 0.25 eV (9% of ωB97M-V's).", "of_which_eV": {"zero-point": -0.15, "spin–orbit": -0.1}, "dissociation_energy_of_HfCpBr⁻_into_these_in_ωB97M-V_eV": 3.56}, {"ion pair": "e⁻ + HfCpBr → HfBr⁺ + Cp⁻ + e⁻", "eV": {"ωB97M-V": 9.83, "PBE0-D3(BJ)": 9.85, "r²SCAN-D4": 9.83, "B2GP-PLYP-D3(BJ)": 9.84, "CCSD(T)": 9.84}, "agreement": "They agree on its sign, and span 0.02 eV (0% of ωB97M-V's).", "of_which_eV": {"zero-point": -0.14, "spin–orbit": 0.02}}]}, {"parts": [{"species": "HfCp", "name": "(cyclopentadienyl)hafnium", "spins": {"HfCp": "doublet", "HfCp⁺": "singlet", "HfCp⁻": "triplet"}, "in_ωB97M-V_eV": {"adiabatic ionisation energy": 5.97, "adiabatic electron affinity": 0.23}}, {"species": "Br", "name": "bromine atom", "spins": {"Br": "doublet", "Br⁺": "triplet", "Br⁻": "singlet"}, "in_ωB97M-V_eV": {"adiabatic ionisation energy": 11.71, "adiabatic electron affinity": 3.23}}], "thresholds": [{"bond dissociation energy at 0 K": "HfCpBr → HfCp + Br", "eV": {"ωB97M-V": 4.75, "PBE0-D3(BJ)": 4.82, "r²SCAN-D4": 4.93, "B2GP-PLYP-D3(BJ)": 4.88, "CCSD(T)": 4.65}, "agreement": "They agree on its sign, and span 0.28 eV (6% of ωB97M-V's).", "of_which_eV": {"zero-point": -0.03, "spin–orbit": -0.2}}, {"dissociative ionisation": "e⁻ + HfCpBr → HfCp⁺ + Br + 2 e⁻", "eV": {"ωB97M-V": 10.72, "PBE0-D3(BJ)": 10.72, "r²SCAN-D4": 10.83, "B2GP-PLYP-D3(BJ)": 10.82, "CCSD(T)": 10.81}, "agreement": "They agree on its sign, and span 0.11 eV (1% of ωB97M-V's).", "of_which_eV": {"zero-point": -0.01, "spin–orbit": -0.14}, "dissociation_energy_of_HfCpBr⁺_into_these_in_ωB97M-V_eV": 4.19}, {"dissociative ionisation": "e⁻ + HfCpBr → HfCp + Br⁺ + 2 e⁻", "eV": {"ωB97M-V": 16.46, "PBE0-D3(BJ)": 16.57, "r²SCAN-D4": 16.74, "B2GP-PLYP-D3(BJ)": 16.55, "CCSD(T)": 16.32}, "agreement": "They agree on its sign, and span 0.42 eV (3% of ωB97M-V's).", "of_which_eV": {"zero-point": -0.03, "spin–orbit": -0.25}, "dissociation_energy_of_HfCpBr⁺_into_these_in_ωB97M-V_eV": 9.93}, {"dissociative attachment": "e⁻ + HfCpBr → HfCp⁻ + Br", "eV": {"ωB97M-V": 4.52, "PBE0-D3(BJ)": 4.33, "r²SCAN-D4": 4.39, "B2GP-PLYP-D3(BJ)": 4.59, "CCSD(T)": 4.26}, "agreement": "They agree on its sign, and span 0.33 eV (7% of ωB97M-V's).", "of_which_eV": {"zero-point": -0.08, "spin–orbit": -0.13}, "dissociation_energy_of_HfCpBr⁻_into_these_in_ωB97M-V_eV": 5.18}, {"dissociative attachment": "e⁻ + HfCpBr → HfCp + Br⁻", "eV": {"ωB97M-V": 1.52, "PBE0-D3(BJ)": 1.56, "r²SCAN-D4": 1.6, "B2GP-PLYP-D3(BJ)": 1.65, "CCSD(T)": 1.39}, "agreement": "They agree on its sign, and span 0.26 eV (17% of ωB97M-V's).", "of_which_eV": {"zero-point": -0.03, "spin–orbit": -0.05}, "dissociation_energy_of_HfCpBr⁻_into_these_in_ωB97M-V_eV": 2.17}, {"ion pair": "e⁻ + HfCpBr → HfCp⁺ + Br⁻ + e⁻", "eV": {"ωB97M-V": 7.49, "PBE0-D3(BJ)": 7.46, "r²SCAN-D4": 7.5, "B2GP-PLYP-D3(BJ)": 7.58, "CCSD(T)": 7.55}, "agreement": "They agree on its sign, and span 0.12 eV (2% of ωB97M-V's).", "of_which_eV": {"zero-point": -0.01, "spin–orbit": 0.02}}]}], "notes": ["In ωB97M-V the lowest dissociative ionisation here is e⁻ + HfCpBr → HfCp⁺ + Br + 2 e⁻, at 10.72 eV. It's the lowest in the other methods too.", "In ωB97M-V the lowest dissociative attachment here is e⁻ + HfCpBr → HfCp + Br⁻, at 1.52 eV. It's the lowest in the other methods too."]}, "structures": [{"species": "HfCpBr", "spin": "singlet", "⟨S²⟩_in_ωB97M-V": 0.48, "spins_relaxed": ["singlet", "triplet"], "electronic_energies_of_other_low_spins_over_this_one_eV": {"triplet": {"ωB97M-V": 0.23, "PBE0-D3(BJ)": 0.02, "r²SCAN-D4": -0.04, "B2GP-PLYP-D3(BJ)": 0.09}}, "starts_relaxed": {"by the learned potential": 50, "by DFT": 2}, "in_ωB97X-D3(BJ)": {"parts": [{"part": "Hf", "count": 1, "Hirshfeld_charge_e": 0.36, "Hirshfeld_spin": 0.0}, {"part": "Cp", "count": 1, "distances_Å": {"Hf–C": [2.479, 2.489, 2.493, 2.51, 2.513]}, "Hirshfeld_charge_e": -0.11, "Hirshfeld_spin": 0.0}, {"part": "Br", "count": 1, "distances_Å": {"Hf–Br": 2.487}, "Hirshfeld_charge_e": -0.25, "Hirshfeld_spin": 0.0}], "angles_degrees": {"Br–Hf–Cp": [179]}, "zero_point_energy_eV": 2.303, "atoms_Å": "Hf 0.000 0.000 0.000; C -1.345 -1.711 -1.251; C -1.027 -0.680 -2.163; C -1.692 0.496 -1.742; C -2.421 0.187 -0.569; C -2.205 -1.176 -0.268; H -0.986 -2.729 -1.293; H -0.392 -0.775 -3.032; H -1.663 1.456 -2.238; H -3.038 0.870 -0.004; H -2.617 -1.714 0.574; Br 1.980 0.678 1.344"}}, {"species": "HfCpBr⁺", "spin": "doublet", "⟨S²⟩_in_ωB97M-V": 0.75, "starts_relaxed": {"by the learned potential": 18, "by DFT": 3}, "in_ωB97X-D3(BJ)": {"parts": [{"part": "Hf", "count": 1, "Hirshfeld_charge_e": 0.85, "Hirshfeld_spin": 0.86}, {"part": "Cp", "count": 1, "distances_Å": {"Hf–C": [2.361, 2.398, 2.4, 2.468, 2.469]}, "Hirshfeld_charge_e": 0.21, "Hirshfeld_spin": 0.13}, {"part": "Br", "count": 1, "distances_Å": {"Hf–Br": 2.429}, "Hirshfeld_charge_e": -0.06, "Hirshfeld_spin": 0.01}], "angles_degrees": {"Br–Hf–Cp": [127]}, "zero_point_energy_eV": 2.332, "atoms_Å": "Hf 0.000 0.000 0.000; C -2.391 0.095 -0.152; C -2.100 0.664 1.113; C -1.511 -0.331 1.925; C -1.431 -1.529 1.172; C -1.987 -1.270 -0.111; H -2.865 0.595 -0.984; H -2.291 1.690 1.400; H -1.169 -0.204 2.943; H -1.044 -2.477 1.520; H -2.085 -1.984 -0.916; Br 1.072 -1.006 -1.934"}}, {"species": "HfCpBr⁻", "spin": "doublet", "⟨S²⟩_in_ωB97M-V": 0.76, "spins_relaxed": ["doublet", "quartet"], "electronic_energies_of_other_low_spins_over_this_one_eV": {"quartet": {"ωB97M-V": 0.48, "PBE0-D3(BJ)": 0.08, "r²SCAN-D4": 0.07, "B2GP-PLYP-D3(BJ)": 0.4}}, "starts_relaxed": {"by the learned potential": 36, "by DFT": 6}, "in_ωB97X-D3(BJ)": {"parts": [{"part": "Hf", "count": 1, "Hirshfeld_charge_e": -0.09, "Hirshfeld_spin": 0.79}, {"part": "Cp", "count": 1, "distances_Å": {"Hf–C": [2.461, 2.466, 2.533, 2.541, 2.583]}, "Hirshfeld_charge_e": -0.52, "Hirshfeld_spin": 0.21}, {"part": "Br", "count": 1, "distances_Å": {"Hf–Br": 2.553}, "Hirshfeld_charge_e": -0.4, "Hirshfeld_spin": 0.0}], "angles_degrees": {"Br–Hf–Cp": [178]}, "zero_point_energy_eV": 2.265, "atoms_Å": "Hf 0.000 0.000 0.000; C -1.296 -1.592 -1.366; C -1.245 -0.427 -2.174; C -1.991 0.582 -1.539; C -2.510 0.064 -0.338; C -2.086 -1.287 -0.218; H -0.857 -2.549 -1.603; H -0.703 -0.320 -3.103; H -2.091 1.602 -1.881; H -3.109 0.609 0.377; H -2.360 -1.971 0.570; Br 2.114 0.534 1.328"}}], "notes_on_the_results": {"doubts": ["The methods disagree on the spin of HfCpBr: the triplet is lower in r²SCAN-D4, by up to 0.04 eV. The relaxed HfCpBr is taken as the singlet in every method.", "In ωB97M-V, HfCpBr is a mixture of spins (⟨S²⟩ is 0.48, against 0.00 for a pure singlet), and no energy is corrected for that.", "In the reference determinant of B2GP-PLYP-D3(BJ), HfBr is a mixture of spins (⟨S²⟩ is 0.94, against 0.75 for a pure doublet), which makes B2GP-PLYP-D3(BJ) less sure.", "In ωB97M-V, HfBr⁺ is a mixture of spins (⟨S²⟩ is 0.40, against 0.00 for a pure singlet), and no energy is corrected for that.", "In the reference determinant of CCSD(T), HfCp is a mixture of spins (⟨S²⟩ is 0.97, against 0.75 for a pure doublet), which makes CCSD(T) and B2GP-PLYP-D3(BJ) less sure.", "The methods disagree on the spin of HfCp⁺: the triplet is lower in PBE0-D3(BJ) and r²SCAN-D4, by up to 0.08 eV. The relaxed HfCp⁺ is taken as the singlet in every method.", "In ωB97M-V, HfCp⁺ is a mixture of spins (⟨S²⟩ is 0.61, against 0.00 for a pure singlet), and no energy is corrected for that.", "In the reference determinant of CCSD(T), HfCp⁻ is a mixture of spins (⟨S²⟩ is 2.22, against 2.00 for a pure triplet), which makes CCSD(T) and B2GP-PLYP-D3(BJ) less sure.", "In ωB97M-V, HfCpBr at the anion's structure is a mixture of spins (⟨S²⟩ is 0.54, against 0.00 for a pure singlet), and no energy is corrected for that."]}, "run_times": ["search over shapes, conformers and spins, with the learned potential OrbMol-v2, 2 runs (11 to 12 atoms): 37 to 42 s each on 4 vCPUs (AMD EPYC).", "ωB97X-D3(BJ) relaxations of a neutral species, with its vibrations, and its single points in four functionals and with spin–orbit coupling, and its ions at that structure, its Hartree–Fock orbitals and its dipole in small fields, in PySCF, 2 runs (11 to 12 atoms): 1,444 to 3,982 s each on 8 vCPUs (AMD EPYC).", "CCSD(T) in a quadruple-zeta basis, in PySCF, 12 runs (11 to 12 atoms): 1,171 to 5,775 s each on 16 vCPUs (AMD EPYC, Intel Xeon).", "search over the ions' shapes, conformers and spins, with the learned potential OrbMol-v2, 3 runs (10 to 12 atoms): 28 to 55 s each on 4 vCPUs (AMD EPYC).", "ωB97X-D3(BJ) relaxations of a cation, with its vibrations, and its single points in four functionals and with spin–orbit coupling, in PySCF, 2 runs (11 to 12 atoms): 960 to 2,318 s each on 8 vCPUs (AMD EPYC).", "ωB97X-D3(BJ) relaxations of an anion, with its vibrations, and its single points in four functionals and with spin–orbit coupling, in PySCF, 2 runs (11 to 12 atoms): 1,619 to 4,323 s each on 8 vCPUs (AMD EPYC).", "ωB97X-D3(BJ) relaxations of a neutral species, with its vibrations, and its single points in four functionals and with spin–orbit coupling, and its ions at that structure, its Hartree–Fock orbitals and its dipole in small fields, in PySCF, 3 runs (1 to 10 atoms): 18 to 519 s each on 4 vCPUs (AMD EPYC).", "CCSD(T) in a quadruple-zeta basis, in PySCF, 6 runs (1 to 2 atoms): 13 to 245 s each on 4 vCPUs (AMD EPYC).", "ωB97X-D3(BJ) relaxations of a cation, with its vibrations, and its single points in four functionals and with spin–orbit coupling, in PySCF, 3 runs (1 to 10 atoms): 17 to 537 s each on 4 vCPUs (AMD EPYC).", "ωB97X-D3(BJ) relaxations of an anion, with its vibrations, and its single points in four functionals and with spin–orbit coupling, in PySCF, 3 runs (1 to 10 atoms): 22 to 559 s each on 4 vCPUs (AMD EPYC).", "CCSD(T) in a quadruple-zeta basis, in PySCF, 3 runs (10 atoms): 145 to 487 s each on 8 vCPUs (AMD EPYC, Intel Xeon).", "a repeat of two charges' ωB97M-V single points, for the orbital between them, in PySCF, 3 runs (12 atoms): 296 to 619 s each on 8 vCPUs (AMD EPYC, Intel Xeon)."]}